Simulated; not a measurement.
{"property": "hyperfine couplings of a paramagnetic defect, as ESR and ENDOR would see them", "host": "α-Al₂O₃", "formula": "Al2O3", "defect": "Ge on a site of Al next to an interstitial H", "symbol": "Ge_Al–H_i", "charge": -1, "spin_S": "1/2", "method": "Every coupling is calculated by DFT, and not measured, in the plane-wave PAW program VASP 6.6.1 (a patched build), with the tensors as in Szász, Hornos, Marsman and Gali (Phys. Rev. B 88, 075202). Each is under its method's name: the screened hybrid HSE06; DD-PBE0, an unscreened hybrid with a share of 1/ε∞ = 0.322 of exact exchange (with ε∞ from r²SCAN in our DFT code); the meta-GGA r²SCAN; or the GGA PBEsol. With less exact exchange a trapped carrier tends to spread further. The cell has 190 sites, on r²SCAN's lattice from our DFT code, with the Γ point alone, a cutoff of 400 eV and the PAW files Al_GW, Ge_d_GW, H and O. The starting structure and the spin came from an earlier search over sites, shapes and spins, in r²SCAN and HSE06 in our DFT code. HSE06 relaxed it at that spin, aiming at forces under 0.05 eV/Å. Each method was then made self-consistent at that one structure and spin, from HSE06's orbitals. The contact term includes VASP's perturbative term for the core's polarisation at O, which VASP finds with a GGA's potential in every method. It leaves out the frozen core's polarisation at Al and Ge. The calculation is scalar-relativistic, with no spin–orbit coupling, and so has no g shift and no orbital term. It has no vibrations either. Nuclear spins, moments and abundances are from EasySpin's table, after Stone (IAEA INDC(NDS)-0658 and 0650).", "lab_check": "For nuclei other than transition-metal guests' own, the method passed its check against 73 measured couplings of 45 centres: HSE06's median error in a coupling's size was 7%, with 65 within 30%. DD-PBE0's was 7%, r²SCAN's 10% and PBEsol's 19%. HSE06's median error in 16 measured quadrupole couplings' sizes was 8%, and 58 of 71 centres had the point group of their source's model. Signs weren't checked, and many of the measured values were read from abstracts or from others' tables. Another 8 measured centres have no finished calculation.", "known_error": "In tests in HSE06 on a few centres, the largest coupling of the atom with the most spin changed by up to 7% in a cell twice as large (5 centres, in SiC, AlN, Si₃N₄ and HfO₂), by up to 3% with a higher cutoff and finer grids (9 centres), and by under 1% when relaxed further (10). In the first two of those tests, weaker couplings changed by up to 11% and 6%. All of those were at the Γ point. For five more centres in smaller cells of InGaZnO₄, In₂O₃ and ZnO, three of them at a mean-value point, the higher cutoff and finer grids changed none by over 4%. In narrower gaps the spin reaches further, and the errors are larger: for Se⁺ in Si, in PBEsol, 512 sites on a mesh changed the nearest Si's coupling by about 20%, and a weaker one by over a factor of two. Each PAW file was tested on a few small radicals or free ions, against all-electron X2C in PySCF in the same functional, with the coupling's operator by our own code. Each isotope below has VASP's error in a for the worst test with s-like spin, and for the worst with pure p or d spin, whose a comes from polarisation alone, where there was such a test. Those errors are percentages of the all-electron HSE06 value, and a positive one lies on the side away from zero. With p or d spin, much of r²SCAN's and PBEsol's difference from HSE06 in a is this error in the core's treatment, so b and the atoms' spins compare the functionals more fairly. The field gradients weren't tested in that way. Quadrupole couplings of B, Zn, Ga, Ge and In may be somewhat off. Searching 61 defects again, with three times the random moves, found a lower state at 7 of their 183 stable charges (4%).", "definitions": "Couplings are for H = S·A·I, with the state's whole spin S, and include the sign of the isotope's magnetic moment. The isotropic part a is the contact term. The axial part b is half of the dipolar principal value of largest size, so an axial tensor has a + 2b along its axis and a − b across it. At g = 2, 28.0 MHz splits a line by 1 mT. Vzz is the electric field gradient's principal value of largest size, and η is |Vxx − Vyy|/|Vzz|. In the methods other than HSE06, b and Vzz are from the principal values whose axes lie nearest to HSE06's. An atom's spin is the net spin, in electrons, of all the space that is nearer to it than to any other atom, so a vacancy's is shared among its neighbours. The parts by angular momentum are those within its PAW sphere, which misses much of a diffuse orbital and can take in some of a neighbour's. Places are in Å from the defect's middle. They and the axes are in the Cartesian frame of the primitive cell below. A small v is a vacancy.", "notes": ["The quadrupole coupling of Al may be somewhat too small, through its PAW file."], "structure_in_HSE06": {"in_words": "One H lies between the sites, with 1 Ge at 1.48 Å, 1 Al at 1.84 Å and 3 O at 2.05 Å. One Ge lies 0.47 Å from a 6-fold site of Al, with 1 H at 1.48 Å and 6 O at 1.95 to 2.46 Å. Those two atoms are 1.48 Å apart.", "atoms_as_element_x_y_z_spin": ["H 0.00 0.00 -0.74 0.06", "Ge 0.00 0.00 0.74 0.47", "Al 0.00 0.00 -2.59 0.00", "O 1.05 1.60 0.38 0.07", "O -1.91 0.11 0.38 0.07", "O 0.86 -1.71 0.38 0.07", "O -0.96 -1.45 -1.83 0.01", "O 1.73 -0.11 -1.83 0.01", "O -0.78 1.55 -1.83 0.01", "O -0.75 -1.36 2.64 0.07", "O -0.81 1.33 2.64 0.07", "O 1.56 0.03 2.64 0.07"]}, "spin_on_all_atoms_by_element": {"HSE06": {"Al": 0.01, "Ge": 0.47, "H": 0.06, "O": 0.46}, "DD-PBE0": {"Al": 0.01, "Ge": 0.48, "H": 0.06, "O": 0.46}, "r²SCAN": {"Al": 0.01, "Ge": 0.47, "H": 0.06, "O": 0.46}, "PBEsol": {"Al": 0.02, "Ge": 0.43, "H": 0.07, "O": 0.48}}, "isotopes": {"⁷³Ge": {"I": "9/2", "γ/2π_MHz/T": -1.49, "Q_barn": -0.19, "natural_abundance_percent": 7.73, "tests_on_radicals": {"with s-like spin": {"all_electron_a_in_HSE06_MHz": -209, "VASP's_error_percent": {"HSE06": -3, "r²SCAN": -4, "PBEsol": 0}}, "with pure p spin": {"all_electron_a_in_HSE06_MHz": -60.2, "VASP's_error_percent": {"HSE06": -12, "r²SCAN": -18, "PBEsol": 1}}, "VASP's_error_in_b_in_HSE06_percent": -1}}, "¹H": {"I": "1/2", "γ/2π_MHz/T": 42.577, "natural_abundance_percent": 99.9885, "tests_on_radicals": {"with s-like spin": {"all_electron_a_in_HSE06_MHz": 1440, "VASP's_error_percent": {"HSE06": 0, "r²SCAN": 1, "PBEsol": 0}}}}, "¹⁷O": {"I": "5/2", "γ/2π_MHz/T": -5.774, "Q_barn": -0.0256, "natural_abundance_percent": 0.038, "tests_on_radicals": {"with s-like spin": {"all_electron_a_in_HSE06_MHz": -275, "VASP's_error_percent": {"HSE06": 3, "r²SCAN": 15, "PBEsol": 6}}, "with pure p spin": {"all_electron_a_in_HSE06_MHz": -58.8, "VASP's_error_percent": {"HSE06": 5, "r²SCAN": 69, "PBEsol": 19}}, "VASP's_error_in_b_in_HSE06_percent": 2}}, "²⁷Al": {"I": "5/2", "γ/2π_MHz/T": 11.103, "Q_barn": 0.1466, "natural_abundance_percent": 100.0, "tests_on_radicals": {"with s-like spin": {"all_electron_a_in_HSE06_MHz": 640, "VASP's_error_percent": {"HSE06": -1, "r²SCAN": -5, "PBEsol": 0}}, "with pure p spin": {"all_electron_a_in_HSE06_MHz": -118, "VASP's_error_percent": {"HSE06": 4, "r²SCAN": 11, "PBEsol": -4}}, "VASP's_error_in_b_in_HSE06_percent": 0}}}, "about_the_shells": "No symmetry was imposed on the runs. The approximate point group has those of the crystal's operations that keep the nearby atoms within 0.07 Å (0.2 Å in a flexible network, if its bonds match), and the main spins and their couplings within 15%, in HSE06 or on a mesh if one was run. Spins and tensors are averaged over it, since the supercell and its k-point often have less symmetry than the defect. Where they split like nuclei by more than that, the group found is too low. A shell is the nuclei of one element that lie about as far from the defect's middle and whose principal values match within about 5% of the largest, by symmetry or by chance. Its values are their mean, and its place, neighbours and axis are those of one of them. Only the defect's own atoms, those with the most spin and the most strongly coupled are given, and none that lies nearly as close to the defect's image in the next cell. The values are for one frozen structure, whose spin can be gathered on fewer atoms than ESR finds. A real centre that hops or tunnels between like distortions shows their average, and one on another of the host's sites may differ.", "approximate_point_group": "C3", "shells": [{"nucleus": "⁷³Ge", "count": 1, "role": "the defect's own and the one with the most spin in HSE06", "place_Å": "0.00 0.00 0.74", "neighbours": "1 H at 1.48 Å and 3 O at 1.95 Å", "spin_on_each_atom": {"HSE06": 0.471, "DD-PBE0": 0.478, "r²SCAN": 0.469, "PBEsol": 0.428}, "spin_in_its_sphere_in_HSE06": {"s": 0.32, "p": 0.148, "d": -0.002}, "isotropic_a_MHz": {"HSE06": -1181, "DD-PBE0": -1211, "r²SCAN": -1149, "PBEsol": -1061}, "axial_b_MHz": {"HSE06": -16.5, "DD-PBE0": -16.9, "r²SCAN": -16.7, "PBEsol": -15.2}, "principal_values_in_HSE06_MHz": [-1214, -1164, -1164], "axis_of_b_in_HSE06": "0.00 0.00 1.00", "quadrupole_coupling_eQVzz/h_MHz": {"HSE06": 122, "DD-PBE0": 126, "r²SCAN": 121, "PBEsol": 110}, "η_in_HSE06": 0.0}, {"nucleus": "¹H", "count": 1, "role": "the defect's own", "place_Å": "0.00 0.00 -0.74", "from_the_nearest_atom_with_the_most_spin_Å": 1.48, "neighbours": "1 Ge at 1.48 Å and 1 Al at 1.84 Å", "spin_on_each_atom": {"HSE06": 0.06, "DD-PBE0": 0.057, "r²SCAN": 0.061, "PBEsol": 0.07}, "spin_in_its_sphere_in_HSE06": {"s": 0.035}, "isotropic_a_MHz": {"HSE06": 139, "DD-PBE0": 136, "r²SCAN": 144, "PBEsol": 151}, "axial_b_MHz": {"HSE06": 2.7, "DD-PBE0": 2.65, "r²SCAN": 2.81, "PBEsol": 2.93}, "principal_values_in_HSE06_MHz": [144, 136, 136], "axis_of_b_in_HSE06": "0.00 0.00 1.00"}, {"nucleus": "¹⁷O", "count": 3, "place_Å": "1.05 1.60 0.38", "from_the_nearest_atom_with_the_most_spin_Å": 1.95, "neighbours": "3 Al at 1.83 to 1.91 Å and 1 Ge at 1.95 Å", "spin_on_each_atom": {"HSE06": 0.067, "DD-PBE0": 0.067, "r²SCAN": 0.065, "PBEsol": 0.065}, "spin_in_its_sphere_in_HSE06": {"s": 0.006, "p": 0.051}, "isotropic_a_MHz": {"HSE06": -56.5, "DD-PBE0": -58.4, "r²SCAN": -57.5, "PBEsol": -49.8}, "core's_part_of_a_in_HSE06_MHz": 8.28, "axial_b_MHz": {"HSE06": -11.4, "DD-PBE0": -11.6, "r²SCAN": -11.2, "PBEsol": -10.4}, "principal_values_in_HSE06_MHz": [-79.3, -45.3, -45.0], "axis_of_b_in_HSE06": "0.52 0.72 -0.45", "quadrupole_coupling_eQVzz/h_MHz": {"HSE06": 2.55, "DD-PBE0": 2.57, "r²SCAN": 2.49, "PBEsol": 2.38}, "η_in_HSE06": 0.4}, {"nucleus": "¹⁷O", "count": 3, "place_Å": "-0.81 1.33 2.64", "from_the_nearest_atom_with_the_most_spin_Å": 2.46, "neighbours": "3 Al at 1.80 to 1.90 Å", "spin_on_each_atom": {"HSE06": 0.069, "DD-PBE0": 0.068, "r²SCAN": 0.07, "PBEsol": 0.071}, "spin_in_its_sphere_in_HSE06": {"s": 0.006, "p": 0.047}, "isotropic_a_MHz": {"HSE06": -50.3, "DD-PBE0": -52.1, "r²SCAN": -53.8, "PBEsol": -44.0}, "core's_part_of_a_in_HSE06_MHz": 7.57, "axial_b_MHz": {"HSE06": -10.2, "DD-PBE0": -10.2, "r²SCAN": -10.5, "PBEsol": -10.2}, "principal_values_in_HSE06_MHz": [-70.7, -40.2, -40.1], "axis_of_b_in_HSE06": "-0.42 0.47 0.78", "quadrupole_coupling_eQVzz/h_MHz": {"HSE06": 2.47, "DD-PBE0": 2.51, "r²SCAN": 2.3, "PBEsol": 2.19}, "η_in_HSE06": 0.82}, {"nucleus": "¹⁷O", "count": 3, "place_Å": "-0.78 1.55 -1.83", "from_the_nearest_atom_with_the_most_spin_Å": 3.1, "neighbours": "4 Al at 1.88 to 1.99 Å and 1 H at 2.05 Å", "spin_on_each_atom": {"HSE06": 0.008, "DD-PBE0": 0.008, "r²SCAN": 0.009, "PBEsol": 0.011}, "spin_in_its_sphere_in_HSE06": {"s": 0.001, "p": 0.007}, "isotropic_a_MHz": {"HSE06": -6.62, "DD-PBE0": -6.52, "r²SCAN": -7.08, "PBEsol": -7.29}, "core's_part_of_a_in_HSE06_MHz": 1.1, "axial_b_MHz": {"HSE06": -1.57, "DD-PBE0": -1.49, "r²SCAN": -1.7, "PBEsol": -1.93}, "principal_values_in_HSE06_MHz": [-9.75, -5.1, -5.0], "axis_of_b_in_HSE06": "-0.45 0.75 -0.48", "quadrupole_coupling_eQVzz/h_MHz": {"HSE06": 2.7, "DD-PBE0": 2.72, "r²SCAN": 2.61, "PBEsol": 2.49}, "η_in_HSE06": 0.4}, {"nucleus": "²⁷Al", "count": 3, "place_Å": "0.00 2.75 3.40", "from_the_nearest_atom_with_the_most_spin_Å": 3.83, "neighbours": "6 O at 1.80 to 1.99 Å", "spin_on_each_atom": {"HSE06": 0.002, "DD-PBE0": 0.002, "r²SCAN": 0.002, "PBEsol": 0.002}, "spin_in_its_sphere_in_HSE06": {"p": 0.001, "d": 0.001}, "isotropic_a_MHz": {"HSE06": 3.88, "DD-PBE0": 3.54, "r²SCAN": 3.95, "PBEsol": 5.17}, "axial_b_MHz": {"HSE06": 0.56, "DD-PBE0": 0.55, "r²SCAN": 0.56, "PBEsol": 0.57}, "principal_values_in_HSE06_MHz": [4.99, 3.58, 3.07], "axis_of_b_in_HSE06": "0.55 0.78 0.30", "quadrupole_coupling_eQVzz/h_MHz": {"HSE06": -4.72, "DD-PBE0": -4.77, "r²SCAN": -4.53, "PBEsol": -4.52}, "η_in_HSE06": 0.62}, {"nucleus": "²⁷Al", "count": 1, "place_Å": "0.00 0.00 3.73", "from_the_nearest_atom_with_the_most_spin_Å": 2.99, "neighbours": "6 O at 1.90 to 1.93 Å", "spin_on_each_atom": {"HSE06": -0.002, "DD-PBE0": -0.002, "r²SCAN": -0.002, "PBEsol": -0.001}, "spin_in_its_sphere_in_HSE06": {"p": -0.001, "d": -0.001}, "isotropic_a_MHz": {"HSE06": -3.88, "DD-PBE0": -3.88, "r²SCAN": -4.25, "PBEsol": -3.99}, "axial_b_MHz": {"HSE06": 0.73, "DD-PBE0": 0.74, "r²SCAN": 0.71, "PBEsol": 0.73}, "principal_values_in_HSE06_MHz": [-4.61, -4.61, -2.42], "axis_of_b_in_HSE06": "0.00 0.00 1.00", "quadrupole_coupling_eQVzz/h_MHz": {"HSE06": 1.5, "DD-PBE0": 1.52, "r²SCAN": 1.41, "PBEsol": 1.46}, "η_in_HSE06": 0.0}, {"nucleus": "¹⁷O", "count": 3, "place_Å": "-1.67 -2.66 4.75", "from_the_nearest_atom_with_the_most_spin_Å": 5.09, "neighbours": "4 Al at 1.84 to 1.99 Å", "spin_on_each_atom": {"HSE06": 0.003, "DD-PBE0": 0.003, "r²SCAN": 0.004, "PBEsol": 0.004}, "spin_in_its_sphere_in_HSE06": {"p": 0.002}, "isotropic_a_MHz": {"HSE06": -3.28, "DD-PBE0": -3.12, "r²SCAN": -3.78, "PBEsol": -4.29}, "core's_part_of_a_in_HSE06_MHz": 0.33, "axial_b_MHz": {"HSE06": -0.55, "DD-PBE0": -0.53, "r²SCAN": -0.61, "PBEsol": -0.66}, "principal_values_in_HSE06_MHz": [-4.38, -2.74, -2.73], "axis_of_b_in_HSE06": "-0.38 -0.52 0.77", "quadrupole_coupling_eQVzz/h_MHz": {"HSE06": 2.77, "DD-PBE0": 2.78, "r²SCAN": 2.66, "PBEsol": 2.59}, "η_in_HSE06": 0.47}], "agreement_between_methods": {"about": "Each is against HSE06. The overlap is 1 − Σ|s − s′|/Σ(|s| + |s′|) over all atoms, and is 1 where their spins are the same. The counts and the mean are over the shells above that have a principal value of 5 MHz or more in HSE06, and the mean is of the changes' sizes, in the principal value whose axis lies nearest to that of HSE06's largest.", "DD-PBE0": {"overlap_of_the_atoms'_spins": 0.99, "shells_with_the_same_sign_of_a": "5 of 5", "same_strongest_shell": true, "mean_change_in_the_largest_principal_value_percent": 3}, "r²SCAN": {"overlap_of_the_atoms'_spins": 0.99, "shells_with_the_same_sign_of_a": "5 of 5", "same_strongest_shell": true, "mean_change_in_the_largest_principal_value_percent": 4}, "PBEsol": {"overlap_of_the_atoms'_spins": 0.95, "shells_with_the_same_sign_of_a": "5 of 5", "same_strongest_shell": true, "mean_change_in_the_largest_principal_value_percent": 11}}, "host_crystal": {"space_group": "R-3c", "primitive_cell_Å": ["-4.7596 0.0000 0.0000", "2.3798 -4.1219 0.0000", "-2.3798 1.3740 4.3321"], "supercell_matrix": [[-2, -3, -1], [0, 2, -1], [3, 0, -1]], "nearest_image_Å": 12.7}, "run_times": ["a rough start in PBEsol or PBEsol+U, an HSE06 relaxation, and the couplings in HSE06 and then in the three other methods, in VASP (191 atoms): 5,010 s on 16 vCPUs (AMD EPYC)."]}